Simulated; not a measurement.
{"formula": "Pd4Pt2Sn", "space_group": "C2/m", "property": "band gap", "method": {"name": "HSE06, without phonons or spin–orbit coupling", "program": "dft", "known_error": "In our tests HSE06 closed several narrow gaps, of up to 0.3 eV, and an optical one of 0.75 eV. A zero can also be false where the real crystal has a lower symmetry."}, "values": {"band_gap_eV": 0.0, "band_gap_with_spin_orbit_eV": null}, "structure": {"cell": {"a": 8.695, "b": 4.007, "c": 6.335, "beta": 99.03}, "sites": [["Pd", "4i", 0.2871, 0, 0.8563], ["Pd", "4i", 0.4283, 0, 0.2887], ["Pt", "4i", 0.1429, 0, 0.4299], ["Sn", "2a", 0, 0, 0]], "relaxed_in": "r²SCAN", "starting_structure": "a calculated one from the Alexandria database"}, "ground_state": {"method": "r²SCAN", "program": "dft", "energy_above_hull_meV_per_atom": 0, "band_gap_eV": 0.0, "band_gap_with_spin_orbit_eV": 0.0, "magnetic_order": "none"}, "notes_on_the_results": {"notes": ["HSE06 with spin–orbit coupling wasn't run, since so plain a metal would have no gap with it either."]}, "run_times": {"this_property": ["HSE06 single point with band energies (7 atoms, 162 k-points, bands at 15 k-points): 27 s on 16 vCPUs (AMD EPYC)."]}}